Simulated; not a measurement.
{"formula": "LaTeF", "space_group": "P6_3/mmc", "property": "refractive index and optical absorption", "method": {"name": "r²SCAN by independent particles, moved to HSE06's gap, without excitons, local fields, phonons or spin–orbit coupling", "program": "dft", "known_error": "In our tests on 54 crystals with direct gaps over 1.2 eV, it missed the refractive index measured below the gap by 3% on average, while Abbe numbers were about a quarter too high, and absorption near the edge was often only half the measured."}, "notes": ["If p, d or f levels of Te form a band edge, spin–orbit coupling mixes them, which can shrink the spread between polarisations. r²SCAN misplaces the f levels of La, so the transitions from or to them are unreliable.", "The onsets share the error of HSE06's gap. In our tests on 150 semiconductors to which it gave 1 to 4 eV, HSE06 missed the measured gap by 0.3 eV on average, and was up to about 1 eV too narrow in ionic ones.", "The remaining notes are on the crystal's structure and ground state.", "The gap in r²SCAN is typically 20 to 30% too narrow, by our tests.", "With spin–orbit coupling a gap in r²SCAN is usually too narrow, so it needn't be nearer the real one than the gap without."], "caution": "Some of these results are doubtful; see the notes after them.", "values": {"refractive_index_at_long_wavelengths": 2.62, "electronic_permittivity": 6.87, "refractive_index_at_589_nm": 2.91, "refractive_index_at_589_nm_by_polarisation": {"across c": 2.81, "along c": 3.09}, "birefringence_at_long_wavelengths": 0.173, "birefringence_at_589_nm": 0.282, "abbe_number": null, "onset_of_direct_absorption_at_1_per_μm_eV": 1.73, "onset_above_band_gap_eV": 0.08, "onset_of_direct_absorption_at_10_per_μm_eV": 2.84, "direct_absorption_at_589_nm_per_μm": 2.0, "efficiency_of_an_ideal_solar_cell_0.5_μm_thick_by_direct_absorption_percent": 25.2}, "structure": {"cell": {"a": 4.312, "c": 9.073}, "sites": [["La", "2c", "1/3", "2/3", 0.25], ["Te", "2a", 0, 0, 0], ["F", "2d", "1/3", "2/3", 0.75]], "relaxed_in": "r²SCAN", "starting_structure": "a calculated one, made by putting other elements into a structure from the Materials Project or the Crystallography Open Database and relaxing it with the learned potential PET-OMat"}, "ground_state": {"method": "r²SCAN", "program": "dft", "energy_above_hull_meV_per_atom": 9, "magnetic_order": "none"}, "notes_on_the_results": {"notes": ["Every transition is moved up by 0.38 eV, which makes the least direct gap 1.65 eV, as in HSE06. That is also its band gap.", "The transition across r²SCAN's least direct gap, at Γ, is allowed: its Kane energy 2|p|²/m is 1.36 eV, as a mean over polarisations (2.0 across c and 0.00 along c). That is summed over the 2 transitions within about 0.03 eV of the lowest.", "Some polarisation reaches 1 per μm at 1.69 eV, and at 2.18 eV all of them do, a spread of 0.49 eV. By axis, it is first reached at 1.69 eV across c and 2.18 eV along c.", "Up to 9 eV, the mean ε₂, smoothed, has peaks of 11 at 4.4 eV and 10 at 6.2 eV.", "Light of 589 nm lies above the direct gap, so the index there is the real part of a complex one, which we haven't tested and which can change fast with the wavelength. The mean index rises by 0.1819 from 656 to 486 nm, for an Abbe number of 10.5, which doesn't count, since the crystal absorbs at or near those wavelengths.", "Sunlight (AM1.5G) offers 24.1 mA/cm² above the band gap of 1.65 eV, of which a film 500 nm thick on a mirror, with no reflection at its front, absorbs 20.4. With only the radiative loss of a perfect absorber with that gap, a film's efficiency would be 25.2%.", "Spin–orbit coupling, which is left out, narrows the least direct gap by 0.30 eV, and may move the onsets by as much. The absorption at 589 nm could then be much stronger.", "The remaining notes are on the crystal's structure and ground state.", "The crystal lies 9 meV per atom above another structure of this formula, one from OQMD in space group P-6m2."]}, "run_times": {"this_property": ["HSE06 single point with band energies (6 atoms, 147 k-points, bands at 1 k-point): 20 s on 16 vCPUs (AMD EPYC).", "r²SCAN single point with independent-particle optics, 2 runs (6 atoms, 147 k-points): 9 s (1 k-point for the optics, 34 empty bands) and 2.4 min (52 empty bands) on 4 vCPUs (AMD EPYC).", "Together these used 15 vCPU-minutes."]}}